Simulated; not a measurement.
{"material": "amorphous Hf₆₁Ti₃₉ oxide", "nominal_atomic_percent": {"Hf": 20.33, "O": 66.67, "Ti": 13.0}, "how_its_cells_were_made": "The learned potential PET-MAD-S 1.6 cooled 6 melts of about 100 atoms (starting temperature 4000 to 4400 K) at 87 to 97 K/ps, with its pressure corrected to DFT's, to 45% of their starting temperature, and then to 300 K in a few ps. VASP, in r²SCAN+rVV10 without spin, then relaxed each glass's atoms and volume at 0 K. Springs kept the hot anions from pairing. So fast a quench leaves more disorder than a real glass has, and the composition may really crystallise or unmix.", "cell": "Number 4 of 6. One cell's values scatter about the glass's.", "atoms_in_the_cell": {"Hf": 20, "O": 66, "Ti": 13}, "structure": {"method": "A learned potential's quench, last relaxed in r²SCAN+rVV10 by our DFT code.", "cubic_cell_side_angstrom": 10.527, "positions_angstrom": {"Hf": [[5.1, 2.99, 5.01], [9.99, 8.34, 3.5], [2.15, 3.26, 4.01], [5.46, 9.3, 2.16], [2.6, 8.14, 8.16], [2.94, 0.94, 6.44], [7.49, 0.4, 0.12], [1.43, 3.26, 10.47], [9.02, 5.17, 8.61], [6.24, 7.76, 8.27], [6.15, 2.54, 8.49], [7.47, 0.2, 5.36], [0.65, 6.3, 5.77], [2.43, 8.83, 4.52], [8.89, 7.99, 0.43], [4.17, 3.28, 1.04], [0.54, 0.07, 9.57], [3.93, 0.04, 9.77], [6.95, 2.58, 2.41], [3.64, 4.41, 7.57]], "O": [[2.34, 3.01, 8.4], [0.17, 1.49, 8.2], [8.47, 1.6, 1.37], [7.52, 6.21, 7.47], [3.34, 1.85, 10.41], [9.02, 10.07, 4.13], [7.31, 4.76, 1.92], [7.38, 4.13, 9.13], [6.21, 2.97, 0.47], [0.37, 4.47, 4.69], [5.79, 4.14, 6.69], [0.86, 9.79, 3.42], [4.91, 5.2, 1.19], [10.12, 6.53, 7.57], [2.11, 7.56, 6.31], [1.12, 7.27, 3.97], [4.48, 8.81, 8.5], [8.14, 1.67, 9.13], [5.26, 6.95, 6.65], [1.36, 10.22, 5.75], [5.66, 5.13, 4.17], [9.37, 3.57, 7.03], [4.79, 3.91, 9.19], [3.5, 1.72, 4.6], [3.3, 7.01, 1.63], [4.99, 3.04, 2.88], [4.52, 2.01, 7.11], [8.78, 3.12, 3.25], [0.11, 4.11, 9.17], [6.94, 7.25, 4.8], [2.77, 4.72, 0.1], [9.22, 1.68, 5.43], [5.81, 0.7, 9.42], [6.15, 0.64, 1.74], [8.47, 6.1, 10.33], [2.04, 10.05, 0.24], [0.43, 1.55, 0.45], [8.6, 7.29, 2.44], [2.51, 10.41, 8.27], [8.17, 5.03, 4.98], [2.39, 2.94, 2.0], [1.58, 4.93, 6.99], [6.12, 9.67, 4.13], [1.36, 2.25, 5.93], [0.25, 8.19, 1.39], [7.2, 9.0, 0.84], [5.93, 7.25, 2.4], [4.08, 7.49, 4.32], [8.19, 8.3, 8.79], [3.44, 6.23, 8.44], [3.88, 9.67, 5.78], [9.02, 10.24, 6.92], [0.55, 1.91, 3.51], [7.11, 1.63, 6.87], [4.42, 9.18, 0.51], [0.46, 8.83, 8.38], [9.35, 9.96, 10.36], [3.45, 4.05, 5.55], [6.69, 1.82, 4.34], [9.74, 7.87, 5.54], [5.74, 6.54, 9.85], [6.58, 9.24, 6.65], [2.33, 7.6, 10.1], [3.31, 9.33, 2.73], [2.85, 5.08, 3.38], [0.01, 3.93, 1.3]], "Ti": [[5.4, 8.47, 5.4], [6.64, 4.97, 0.15], [6.6, 5.72, 5.97], [2.2, 8.55, 1.28], [9.48, 8.43, 7.42], [3.77, 6.25, 10.41], [9.28, 3.61, 4.92], [7.17, 6.24, 3.19], [0.82, 3.33, 7.44], [8.93, 1.57, 7.49], [0.12, 0.56, 4.69], [4.22, 6.07, 3.07], [10.08, 2.39, 1.93]]}}, "density": {"method": "The volume that VASP's r²SCAN+rVV10 gave after the learned potential's quench.", "known_error": "It was 4% from the measured density (root mean square) in 45 oxide glasses and dense films.", "g_per_cm3": 7.47}, "thermal_conductivity": {"method": "Calculated by the harmonic theory of Allen and Feldman, in r²SCAN+rVV10 without spin, by our plane-wave PAW DFT code. That relaxed the cell's atoms again at its volume, to 0.003 eV/Å, and found its force constants by perturbation theory, at 500 eV and Γ. They were interpolated to 4×4×4 wavevectors, with the long-ranged forces of the Born charges. A mode's diffusivity sums its couplings to the others by the heat flux, and we gave that sum's delta function a Gaussian's standard deviation of 1.2 meV, which is four spacings of the lower half of the modes. The modes have Bose–Einstein statistics, and the structure is frozen at every temperature. Anharmonicity, the long free paths of sound waves, any electrons' heat and a film's interfaces are left out.", "known_error": "It usually reads low, and it failed its check on films. For about 55 bulk oxide glasses at room temperature, it gave a median 0.8 of the measured value, and 0.65 to 1.1 for eight in ten. About a quarter of those were measured as diffusivities, which we multiplied by our own heat capacities. For 19 oxide and nitride films the median was 0.8 too, but that range was 0.5 to 1.6, and it predicted the changes between one laboratory's films no better than assuming none. In–Zn and In–Ga–Zn oxides read 0.45 to 0.75, and no oxide of Hf or Zr could be checked. Other temperatures are nearly unchecked, and the cold values can be much lower still, as Si₃N₄'s was at 100 K.", "at_300_k_w_per_m_k": 0.879, "along_x_y_and_z_at_300_k_w_per_m_k": [0.908, 0.84, 0.889], "by_temperature_w_per_m_k": {"100 K": 0.389, "150 K": 0.568, "200 K": 0.706, "250 K": 0.806, "300 K": 0.879, "400 K": 0.97, "500 K": 1.02, "600 K": 1.05}}, "dielectric_response": {"method": "Perturbation theory in r²SCAN+rVV10 by our DFT code, on a shifted 2×2×2 mesh, with the ions' part from the harmonic modes at Γ. One soft mode can dominate that part in a cell.", "known_error": "These weren't themselves checked against measurements. In 356 oxide cells both constants were a median 2% above those of a method in VASP, whose static constant erred by about 25% against measured oxides. That one was 1.6 to 1.8 times too high for five of nine films with much La or Zr, and only 0.4 to 0.6 of the four highest measured constants, those of Nb₂O₅, SrTa₂O₆, LaLuO₃ and a bismuth borate.", "electronic_dielectric_constant": 4.9, "static_dielectric_constant": 25.2, "mean_born_charges_e": {"Hf": 5.23, "O": -2.57, "Ti": 5.03}}, "run_times": ["r²SCAN+rVV10 relaxation, perturbation theory with a field and Allen–Feldman sums in our DFT code (99 atoms): 652 s on 16 vCPUs (AMD EPYC)."]}